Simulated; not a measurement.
{"formula": "Rb2Nd2PaSe6", "space_group": "C2/m", "property": "band gap", "method": {"name": "HSE06, without phonons or spin–orbit coupling", "program": "our DFT code", "known_error": "We have no test on such magnets, and in our tests on four magnetic dioxides of actinides HSE06 missed the measured gap by 0.3 eV on average."}, "notes": ["Real 4f levels can lie within the gap, and absorb light below it.", "HSE06 with spin–orbit coupling isn't set up here for magnets.", "Spin–orbit coupling, which is left out, splits a partly filled f shell, and may change this gap markedly.", "Coordinates of k are in the reciprocal axes of the conventional cell.", "The remaining notes are on the crystal's structure and ground state.", "Few compounds of Pa have been made, so a missing competing phase is likelier than usual.", "Nd is calculated as trivalent, with its 4f electrons held in the core, so their moment and levels are left out. Its PAW file is pslibrary's, regenerated with an added f projector that was set by agreement with VASP.", "A partly filled 5f shell has several states in r²SCAN, and a calculation can end in one that is up to 0.1 eV per atom above the lowest, with another gap and another ranking of the magnetic orders.", "r²SCAN puts the filled 5f levels of protactinium too high and the empty ones too low, so the real gap may be much wider than r²SCAN's.", "The ground state's values with spin–orbit coupling are our DFT code's without it, plus the changes that VASP finds in r²SCAN, since our DFT code can't add it with our PAW files that hold 4f electrons in the core.", "r²SCAN+rVV10 can choose the wrong magnetic order, or give one to a crystal that really has none."], "caution": "The crystal's structure or ground state is in some doubt; see the notes after the results.", "values": {"band_gap_eV": 2.04, "gap_type": "direct", "valence_top_at": "zone-boundary point k = (0, 1, 0)", "conduction_bottom_at": "zone-boundary point k = (0, 1, 0)", "least_direct_gap_eV": 2.04, "band_gap_with_spin_orbit_eV": null}, "structure": {"cell": {"a": 7.408, "b": 12.778, "c": 8.409, "beta": 107.37}, "sites": [["Rb", "4g", 0, 0.1695, 0], ["Nd", "4h", 0, 0.3338, 0.5], ["Pa", "2c", 0, 0, 0.5], ["Se", "4i", 0.2554, 0, 0.3019], ["Se", "8j", 0.2291, 0.1621, 0.6985]], "relaxed_in": "r²SCAN+rVV10", "starting_structure": "a calculated one from the Alexandria database"}, "ground_state": {"method": "r²SCAN+rVV10", "program": "our DFT code", "energy_above_hull_meV_per_atom": 14, "band_gap_eV": 0.7, "band_gap_with_spin_orbit_eV": 0.59, "magnetic_order_without_4f_moments": "ferromagnetic", "kind_of_order_is_decided_in_this_method": false}, "notes_on_the_results": {"notes": ["Both edges belong to the majority spin.", "The remaining notes are on the crystal's structure and ground state.", "The ground state's moments on protactinium are the spins alone, without the orbital moments that spin–orbit coupling brings. The real moments on protactinium, and their order, may be quite different, or they may vanish.", "The magnetic order is undecided, since the lowest states are too close to rank with confidence.", "The ground state's band edges weren't searched for again with spin–orbit coupling, so its gap with that may be too wide."]}, "run_times": {"this_property": ["Our DFT code, HSE06 single point with band energies, 2 runs (11 atoms, 3×3×3 k-mesh, bands at 6 k-points, spin-polarised): 7.2 to 9.9 min each on 16 vCPUs (Intel Xeon).", "Our DFT code, PBEsol+U single point, 2 runs (11 atoms, 8 k-points, spin-polarised): 23 s to 4.5 min each on 4 vCPUs (Intel Xeon).", "Our DFT code, PBEsol+U search for the lowest filling of the orbitals (11 atoms, 8 k-points, spin-polarised, light settings): 38 s on 4 vCPUs (Intel Xeon).", "Together these used 4.9 vCPU-hours."]}}